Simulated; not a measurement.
{"formula": "Bi2GeS4", "space_group": "R-3m", "property": "core-level shift in X-ray photoemission", "of": {"line": "Bi 4f", "reference": "bismuth, in space group 166"}, "method": {"name": "r²SCAN without spin–orbit coupling, with a core electron taken out of one atom in a supercell of 112 atoms, and the valence electrons relaxed (ΔSCF). Our own script subtracts the reference crystal's result", "program": "VASP 6.6.1, with our DFT code and pydefect 0.10.1 for a charged supercell's images", "known_error": "In our tests on 31 lines of mostly covalent crystals with a gap and no oxygen or halogen, it missed the measured shifts by 0.3 eV on average, usually too high, and by about 0.9 in diamond, AlN and ZnS, while in ionic oxides most shifts were about 1 eV too high."}, "notes": ["The hole leaves the supercell charged. The screening part includes a correction of +0.11 eV for its periodic images, with the electrons' permittivity of 9.8 to 16.5 that our DFT code gives in r²SCAN.", "Counted from the valence band's top, as the known error's measurements of such crystals are too, a shift tells as much of that top as of the atom's charge. Counted from the Fermi level, as most spectra are, the line would lie higher by up to that top's real distance from the conduction band. The top is r²SCAN's, whose error differs between kinds of state, so a small shift between two crystals with unlike tops may be the functional's.", "A positive shift is a higher binding energy than the reference's. The initial-state part is from the level's depth in the ground state, and the screening part is positive where the hole is screened less well than in the reference. Satellites, vibrations and surfaces are left out.", "The level's depth is from the crystal's own cell, and the screening part from two runs of the supercell with the same settings, with the hole and without. There the hole's atom is a species of its own, and the others may have softer PAW files.", "The reference was calculated at its measured structure.", "The remaining notes are on the crystal's structure and ground state.", "The ground state's two gaps alone don't show whether spin–orbit coupling has inverted the bands.", "Without spin–orbit coupling, the gap in r²SCAN+rVV10 of a compound of Pb, Bi or Po can be far wider than the real one, as it is in PbTe and Bi₂Te₃.", "With spin–orbit coupling a gap in r²SCAN+rVV10 is usually too narrow, unless the bands are inverted, so it needn't be nearer the real one than the gap without."], "caution": "Some of these results are doubtful; see the notes after them.", "structure": {"cell": {"a": 3.959, "c": 37.547}, "sites": [["Bi", "6c", 0, 0, 0.4238], ["Ge", "3a", 0, 0, 0], ["S", "6c", 0, 0, 0.1294], ["S", "6c", 0, 0, 0.2936]], "relaxed_in": "r²SCAN+rVV10", "starting_structure": "a calculated one, made by putting other elements into a structure from the Materials Project or the Crystallography Open Database and relaxing it with the learned potential PET-OMat"}, "values": {"binding_energy_from_the_valence_band_top_eV": 157.66, "binding_energy_shift_eV": 0.66, "initial_state_part_eV": 0.26, "screening_part_eV": 0.4, "counted_from": "the valence band's top", "reference_counted_from": "the Fermi level"}, "ground_state": {"method": "r²SCAN+rVV10", "program": "our DFT code", "energy_above_hull_meV_per_atom": 68, "magnetic_order": "none"}, "notes_on_the_results": {"notes": ["In the supercell of the reference, bismuth, the hole raises the Fermi level by 0.3 eV, so these energies may all be too low by up to that much.", "The remaining notes are on the crystal's structure and ground state.", "Another structure of this formula, one built by analogy with a form of PbBi₂S₄, in space group Pnma, lies 9 meV per atom below the crystal."]}, "run_times": {"this_property": ["Our DFT code, r²SCAN DFPT permittivity and Born charges with their ground state (7 atoms, 196 k-points, 1,323-point k-mesh for the density and further k-points of its own for the field's response): 32 s on 16 vCPUs (AMD EPYC).", "pydefect, image-charge correction: 1 s on 4 vCPUs (Intel Xeon).", "Its runs, timed or not, include those on its reference."]}}